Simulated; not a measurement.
{"formula": "Na2Np2O7", "space_group": "P2_1/c", "property": "relaxed structure and formation energy", "method": {"name": "r²SCAN", "program": "dft", "known_error": "On compounds of Pa to Cm in our tests, with or without rVV10, it missed over 50 measured formation enthalpies by 0.07 to 0.08 eV per atom and 147 volumes by 2.2% on average."}, "notes": ["A learned potential took the relaxation's first steps, and DFT finished it. No distortion of lower symmetry was looked for, except any that an order of spins or orbitals brings, so the crystal may be unstable against one.", "The values with spin–orbit coupling rest on a further run, with no atom moved and the spins started along c. All the others leave it out. With Pa to Cm we haven't tested the coupling's effect on the formation energy against measurement, and it can differ much between functionals and between programs.", "The hull is built from a list of measured and predicted phases of these elements, in the same method. Most of those were relaxed by a learned potential and then loosely by DFT, which in a few left the potential's cell as it was.", "In our tests the cohesive energies of Th to Cm missed by up to 1 eV per atom.", "A label such as O1 counts that element's sites, in the structure's order.", "The formation energy is relative to bcc Na, α-Np and O₂ molecules.", "A partly filled 5f shell has several states in r²SCAN, and a calculation can end in one that is up to 0.1 eV per atom above the lowest, with another gap and another ranking of the magnetic orders.", "The moments on neptunium are the spins alone, without the orbital moment, which opposes the spin and is usually as large or larger. The real moments on neptunium, and their order, may be quite different, or they may vanish.", "Neptunium has no stable isotope, so this crystal is radioactive.", "With spin–orbit coupling a gap in r²SCAN is usually too narrow, so it needn't be nearer the real one than the gap without.", "r²SCAN can choose the wrong magnetic order, or give one to a crystal that really has none."], "values": {"formation_energy_eV_per_atom": -2.837, "energy_above_hull_meV_per_atom": 0, "cohesive_energy_eV_per_atom": 5.63, "band_gap_eV": 1.11, "gap_is_direct": false, "least_direct_gap_eV": 1.12, "density_g_per_cm3": 6.63, "volume_Å3_per_atom": 14.39, "magnetic_order": "antiferromagnetic", "kind_of_order_is_decided_in_this_method": true, "net_moment_μB_per_formula_unit": 0.0, "formation_energy_with_spin_orbit_eV_per_atom": -2.871, "band_gap_with_spin_orbit_eV": 0.71, "dimensions_of_bonding": 3, "is_polar": false, "nearest_neighbours_Å": {"Np–O": 1.83, "Na–O": 2.45}, "neighbours": {"Na": "8 O (7 at 2.45 to 2.77 and 1 at 3.13 Å)", "Np": "6 O (2 at 1.83 to 1.85 and 4 at 2.12 to 2.29 Å, the nearest two 179° apart) [NpO₆ octahedron, uneven bonds, angles 72 to 118°]", "O1": "2 Np at 2.12 Å (180° apart) and 2 Na at 3.13 Å", "O2": "3 Np (2 at 2.21 and 1 at 2.29 Å) and 1 Na at 2.77 Å", "O3": "1 Np at 1.85 Å and 3 Na (1 at 2.45, 1 at 2.46 and 1 at 2.63 Å)", "O4": "1 Np at 1.83 Å and 3 Na (1 at 2.45, 1 at 2.58 and 1 at 2.64 Å)"}, "shortest_distances_of_other_pairs_Å": {"Na–Np": 3.61, "Np–Np": 3.65, "Na–Na": 3.78}, "lowest_mixture_of_other_formulas": [{"formula": "Na2NpO4", "space_group": "Pbam", "share_of_atoms": 0.636, "formation_energy_eV_per_atom": -2.678, "structure_is_by_analogy": true}, {"formula": "NpO3", "space_group": "I4/mcm", "share_of_atoms": 0.364, "formation_energy_eV_per_atom": -2.971, "structure_is_by_analogy": true}], "energy_above_that_mixture_meV_per_atom": -52}, "measured": ["Measured on Na2Np2O7 (phase not stated): formation enthalpy -2894 kJ/mol (298.15 K).", "Measured on Na2Np2O7 (phase not stated): formation enthalpy -2894 kJ/mol, or -2.7268 eV/atom (298.15 K)."], "structure": {"cell": {"a": 6.31, "b": 7.831, "c": 6.897, "beta": 111.71}, "sites": [["Na", "4e", 0.4969, 0.1211, 0.7621], ["Np", "4e", 0.0032, 0.1224, 0.2757], ["O", "2a", 0, 0, 0], ["O", "4e", 0.0249, 0.1385, 0.6145], ["O", "4e", 0.3111, 0.6354, 0.3285], ["O", "4e", 0.315, 0.1147, 0.3802]], "relaxed_in": "r²SCAN", "before_relaxation": {"source": "a guess, made by putting other elements into another crystal's structure, and relaxing or resizing it with learned potentials", "space_group": "P2_1/c", "cell": {"a": 6.47, "b": 7.819, "c": 6.829, "beta": 110.69}, "sites": [["Na", "4e", 0.4934, 0.1208, 0.7518], ["Np", "4e", 0.0017, 0.1198, 0.2754], ["O", "2a", 0, 0, 0], ["O", "4e", 0.0207, 0.1404, 0.6101], ["O", "4e", 0.3055, 0.6325, 0.3255], ["O", "4e", 0.3071, 0.113, 0.3756]]}}, "notes_on_the_results": {"notes": ["Through its 8 O, Na shares edges with 6 Na and 5 Np, and corners with 1 Na and 1 Np. Through its 6 O, Np shares edges with 5 Na and 1 Np, and corners with 1 Na and 5 Np (Np–O–Np 125 to 180°).", "Another structure of this formula, one built by analogy with a form of Na₂U₂O₇, in space group C2/m, lies 5 meV per atom below the crystal, which counts as a tie, and has nearly the same volume.", "The relaxed crystal is itself among the listed phases, one built by analogy with a form of Na₂U₂O₇.", "The band gap is indirect, from the zone-boundary point k = (0, 0.5, 0) to the zone-boundary point k = (0.5, 0, 0). The least direct gap lies at Γ. r²SCAN puts the filled 5f levels of neptunium too high and the empty ones too low, so the real gap may be much wider than r²SCAN's, as it was by 1.5 to 2 eV in our tests of three dioxides. Here k is in the reciprocal axes of the conventional cell."]}, "run_times": {"relaxation_and_ground_state": ["The learned potential PET-OMat, first guess at the structure, which DFT may not use (22 atoms): 8 s on 4 vCPUs (Intel Xeon).", "r²SCAN single point, 2 runs (22 atoms): 26 s (40 k-points, light settings) and 75 s (36 k-points, spin-polarised) on 4 vCPUs (Intel Xeon).", "r²SCAN single point, 33 runs (spin-polarised): from 12 s (22 atoms, 40 k-points, light settings) to 3.1 min (22 atoms, 120 k-points) on 16 vCPUs, summing to 33 min.", "r²SCAN relaxation (22 atoms, 60 k-points, spin-polarised, 9 steps): 2.0 min on 16 vCPUs (AMD EPYC).", "r²SCAN single point with band energies, 3 runs (22 atoms, spin-polarised): from 39 s (20 k-points, bands at 14 k-points) to 96 s (120 k-points, bands at 98 k-points) on 16 vCPUs, summing to 3.5 min.", "r²SCAN+SOC single point with band energies, 2 runs (22 atoms, 20 k-points): 82 s (bands at 14 k-points) and 29 min (with a search for the band edges over many further k-points) on 16 vCPUs.", "Together these used 19 vCPU-hours."]}}